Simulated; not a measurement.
{"formula": "In2S3", "space_group": "I4_1md", "property": "infrared spectrum", "method": {"name": "r²SCAN+rVV10, from the harmonic vibrations at Γ and the Born charges, with the response to a field in r²SCAN", "program": "dft", "known_error": "In our tests of r²SCAN on 200 measured infrared and Raman lines of 41 crystals, half of the frequencies were within 1.6% and nine in ten within 7%, soft ones worst, but no intensity was compared with a measurement."}, "notes": ["By symmetry, the optical modes are 5B1 + 2B2, seen in Raman spectra alone; 4A1 + 7E, seen in both Raman and infrared spectra; and 2A2, seen in neither.", "Only a few kinds of bond are examined in naming a mode's motion, so it may also stretch others.", "The lines are at their harmonic, transverse frequencies. Stability away from Γ wasn't calculated. Intensities are areas, averaged over directions and for a mole of the formula as it's written. A relative one has the largest as 100, and is null where symmetry forbids the line. Brackets give the direction of the field that is absorbed. Only the main shares of the kinetic energy are given.", "The remaining notes are on the crystal's structure and ground state.", "The gap in r²SCAN+rVV10 is typically 20 to 30% too narrow, by our tests."], "structure": {"cell": {"a": 7.224, "c": 11.431}, "sites": [["In", "8b", 0, 0.2365, 0], ["S", "4a", 0, 0, 0.621], ["S", "8b", 0, 0.2473, 0.216]], "relaxed_in": "r²SCAN+rVV10", "starting_structure": "a calculated one from the Alexandria database"}, "values": {"infrared_active_lines": 11, "strongest_line_cm-1": 242, "its_intensity_km_per_mol": 561, "total_intensity_km_per_mol": 1288, "highest_polar_longitudinal_frequency_cm-1": 365, "lines": [{"frequency_cm-1": 33, "symmetry": "B2", "relative_intensity": null, "raman_active": true, "kinetic_energy": "In 83%, S 17%"}, {"frequency_cm-1": 42, "symmetry": "E (⊥ c)", "relative_intensity": 0, "raman_active": true, "kinetic_energy": "In 80%, S 20%"}, {"frequency_cm-1": 65, "symmetry": "E (⊥ c)", "relative_intensity": 5, "raman_active": true, "kinetic_energy": "S 71%, In 29%"}, {"frequency_cm-1": 77, "symmetry": "A2", "relative_intensity": null, "raman_active": false, "kinetic_energy": "In 91%"}, {"frequency_cm-1": 87, "symmetry": "B1", "relative_intensity": null, "raman_active": true, "kinetic_energy": "In 69%, S 31%"}, {"frequency_cm-1": 94, "symmetry": "E (⊥ c)", "relative_intensity": 0, "raman_active": true, "kinetic_energy": "S 51%, In 49%"}, {"frequency_cm-1": 123, "symmetry": "A1 (∥ c)", "relative_intensity": 6, "raman_active": true, "kinetic_energy": "In 78%, S 22%"}, {"frequency_cm-1": 167, "symmetry": "B1", "relative_intensity": null, "raman_active": true, "kinetic_energy": "In 84%, S 16%"}, {"frequency_cm-1": 227, "symmetry": "B2", "relative_intensity": null, "raman_active": true, "kinetic_energy": "S 83%, In 17%", "motion": "stretches In–S"}, {"frequency_cm-1": 242, "symmetry": "E (⊥ c)", "relative_intensity": 100, "raman_active": true, "kinetic_energy": "S 78%, In 22%", "motion": "stretches In–S"}, {"frequency_cm-1": 252, "symmetry": "A2", "relative_intensity": null, "raman_active": false, "kinetic_energy": "S 91%", "motion": "stretches In–S"}, {"frequency_cm-1": 276, "symmetry": "A1 (∥ c)", "relative_intensity": 9, "raman_active": true, "kinetic_energy": "S 96%"}, {"frequency_cm-1": 277, "symmetry": "E (⊥ c)", "relative_intensity": 12, "raman_active": true, "kinetic_energy": "S 74%, In 26%", "motion": "stretches In–S"}, {"frequency_cm-1": 294, "symmetry": "B1", "relative_intensity": null, "raman_active": true, "kinetic_energy": "S 78%, In 22%", "motion": "stretches In–S"}, {"frequency_cm-1": 300, "symmetry": "A1 (∥ c)", "relative_intensity": 46, "raman_active": true, "kinetic_energy": "S 87%", "motion": "stretches In–S"}, {"frequency_cm-1": 304, "symmetry": "B1", "relative_intensity": null, "raman_active": true, "kinetic_energy": "S 88%", "motion": "stretches In–S"}, {"frequency_cm-1": 305, "symmetry": "E (⊥ c)", "relative_intensity": 6, "raman_active": true, "kinetic_energy": "S 92%", "motion": "stretches In–S"}, {"frequency_cm-1": 329, "symmetry": "A1 (∥ c)", "relative_intensity": 7, "raman_active": true, "kinetic_energy": "S 65%, In 35%", "motion": "stretches In–S"}, {"frequency_cm-1": 347, "symmetry": "E (⊥ c)", "relative_intensity": 38, "raman_active": true, "kinetic_energy": "S 84%, In 16%", "motion": "stretches In–S"}, {"frequency_cm-1": 359, "symmetry": "B1", "relative_intensity": null, "raman_active": true, "kinetic_energy": "S 87%", "motion": "stretches In–S"}]}, "ground_state": {"method": "r²SCAN+rVV10", "program": "dft", "energy_above_hull_meV_per_atom": 108, "magnetic_order": "none"}, "notes_on_the_results": {"notes": ["The Born charges, as means over directions and each element's atoms, are 2.55 for In and −1.70 for S. A line's dipole needn't follow from the mean Born charges, since their principal values run from 1.78 to 3.69 for In and from −2.77 to −0.73 for S.", "The remaining notes are on the crystal's structure and ground state.", "The crystal lies 108 meV per atom above another structure of this formula, a measured one (COD 4000813) in space group I4_1/amd."]}, "run_times": {"this_property": ["r²SCAN+rVV10 finite-difference Γ-point phonons with their ground state (10 atoms, 75 k-points): 1.7 min on 16 vCPUs (Intel Xeon).", "r²SCAN DFPT permittivity and Born charges with their ground state (10 atoms, 75 k-points, further k-points of its own for the field's response): 14 s on 16 vCPUs (Intel Xeon).", "Together these used 31 vCPU-minutes."]}}